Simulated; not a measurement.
{"formula": "FeCo2AuN", "space_group": "P4/mmm", "property": "plasma frequency and Fermi velocity", "method": {"name": "r²SCAN", "program": "The DFT code and BoltzTraP2 26.3.1", "known_error": "In our tests on 28 metals, its plasma frequencies missed the measured ones by 13% in the median and were mostly too high, most of all in the magnets Fe and FeSn, at 1.7 and 2.6 times the measured."}, "notes": ["BoltzTraP2 interpolated the bands from 322 irreducible k-points. The sums over the Fermi surface are at 300 K, without spin–orbit coupling. The plasma frequency is Drude's, unscreened. All electrons are taken to have one mean free path λ, which isn't calculated. Correlations that make electrons heavier are left out.", "These are the figures of the magnetic order that is given, and can change much with that order.", "The remaining notes are on the crystal's structure and ground state.", "r²SCAN can give a metal moments that are too large, or that the real one lacks, and can choose the wrong order.", "r²SCAN puts the magnetic metals Cr, Fe and Co too low in energy beside many of their compounds, so this crystal's energy above the hull may be too high."], "structure": {"cell": {"a": 3.811, "c": 3.91}, "sites": [["Fe", "1a", 0, 0, 0], ["Co", "2e", 0, 0.5, 0.5], ["Au", "1c", 0.5, 0.5, 0], ["N", "1b", 0, 0, 0.5]], "relaxed_in": "r²SCAN", "starting_structure": "a calculated one from the Alexandria database"}, "values": {"plasma_frequency_eV": 3.65, "rms_fermi_velocity_1e5_m_per_s": 3.23, "resistivity_times_mean_free_path_1e-16_ohm_m2": 14.0, "lowest_plasma_frequency_eV": 3.47, "highest_plasma_frequency_eV": 3.99, "resistivity_times_mean_free_path_along_best_axis_1e-16_ohm_m2": 10.5, "resistivity_times_mean_free_path_along_worst_axis_1e-16_ohm_m2": 16.9, "spin_polarisation_of_current_percent": 10}, "ground_state": {"method": "r²SCAN", "program": "dft", "energy_above_hull_meV_per_atom": 62, "magnetic_order": "ferromagnetic"}, "notes_on_the_results": {"notes": ["The plasma frequency is 3.47 eV in the ab plane and 3.99 along c, with a root mean square of 3.65.", "The resistivity times λ is 16.9 × 10⁻¹⁶ Ω m² in the ab plane and 10.5 along c, with a harmonic mean of 14.0.", "The mean plasma frequency is 2.71 eV for the majority spin and 2.45 eV for the minority spin, which add in squares. In these sums the two spins have 0.08 and 0.47 states per eV and atom, with root-mean-square velocities of 6.24 and 2.35 × 10⁵ m/s. With one relaxation time, the current's spin polarisation is 10%, in favour of the majority spin."]}, "run_times": {"this_property": ["r²SCAN single point with band energies (5 atoms, 1,458 k-points, bands at 135 k-points, spin-polarised): 27 s on 4 vCPUs (AMD EPYC).", "r²SCAN single point with band energies, 2 runs (5 atoms, 1,458 k-points, spin-polarised): 13 s (bands at 320 k-points) and 14 s (bands at 322 k-points) on 16 vCPUs (AMD EPYC).", "BoltzTraP2, band interpolation and Boltzmann transport, 2 runs (5 atoms, 8 bands): 9 s (135 irreducible k-points) and 10 s (322 irreducible k-points) on 4 vCPUs (AMD EPYC).", "Together these used 10 vCPU-minutes."]}}